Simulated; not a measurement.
{"formula": "Ce2InBr8", "space_group": "C2/m", "property": "effective masses", "method": {"name": "r²SCAN+U without spin–orbit coupling or phonons, as the bare bands' conductivity masses, averaged over each edge's carriers at 300 K", "program": "The DFT code and BoltzTraP2 26.3.1", "known_error": "We have no test on magnets or on f bands, whose masses depend strongly on the functional and the U."}, "notes": ["A carrier's mass is the harmonic mean over directions.", "The distance to the next band is the least at one k-point, among the states within 0.1 eV of the edge.", "Spin–orbit coupling on its heavy atoms can change the masses markedly.", "The moments are held in their order, which a real crystal may have lost at 300 K. Another order, even of nearly the same energy, can halve or double a heavy mass.", "These masses can depend strongly on the U, and with the same U two codes differed by a quarter in one of our tests. Real carriers in such a crystal may hop as small polarons, which are left out.", "The remaining notes are on the crystal's structure and ground state.", "In our tests on UO₂, CeO₂ and CeF₃, the gap in r²SCAN+U was about 1 to 3 eV too narrow (against the measured gaps in Chen and Kaltsoyannis, J. Phys. Chem. C 126, 11426, 2022; Lukens et al., Chemical Science, 2023; and Itoh et al., Journal of Luminescence, 2009).", "r²SCAN+U can choose the wrong magnetic order, or give one to a crystal that really has none."], "caution": "Some of these results are doubtful; see the notes after them.", "values": {"electron_mass_mₑ": 2.0, "electron_masses_by_direction_mₑ": {"at 20° from the normal to the ab plane": 0.92, "at 20° from a": 4.5, "along b": 5.7}, "electron_density_of_states_mass_mₑ": 2.7, "effective_density_of_conduction_states_at_300_K_per_cm3": 1.1e+20, "distance_to_the_next_conduction_band_of_its_spin_eV": 0.58, "hole_mass_mₑ": 2.4, "hole_masses_by_direction_mₑ": {"along b": 1.3, "at 5° from the normal to the ab plane": 3.0, "at 5° from a": 7.5}, "hole_density_of_states_mass_mₑ": 3.0, "effective_density_of_valence_states_at_300_K_per_cm3": 1.3e+20, "distance_to_the_next_valence_band_of_its_spin_eV": 0.92}, "structure": {"cell": {"a": 12.231, "b": 9.201, "c": 6.958, "beta": 105.36}, "sites": [["Ce", "4i", 0.3187, 0, 0.5481], ["In", "2a", 0, 0, 0], ["Br", "4i", 0.1297, 0, 0.7292], ["Br", "4i", 0.4369, 0, 0.2292], ["Br", "8j", 0.1604, 0.2024, 0.2536]], "relaxed_in": "r²SCAN+U (U = 1 eV on Ce)", "starting_structure": "a calculated one from the Alexandria database"}, "ground_state": {"method": "r²SCAN+U", "program": "dft", "energy_above_hull_meV_per_atom": 105, "magnetic_order": "antiferromagnetic", "kind_of_order_is_decided_in_this_method": false}, "notes_on_the_results": {"notes": ["The gap of these bands, 0.27 eV, is well under HSE06's, 0.68, so their edges may be other states than the real ones, or have other shapes.", "The conduction band may be cerium's 4f, which r²SCAN misplaces.", "The magnetic cell is twice as large as the crystal's primitive cell. That folds the bands, so the next band can be the same one, brought from another wavevector.", "The remaining notes are on the crystal's structure and ground state.", "The crystal's relaxation moved far from the starting structure.", "The magnetic order is undecided, since the states that were compared may fill their orbitals differently."]}, "run_times": {"this_property": ["r²SCAN+U single point with band energies, 6 runs (22 atoms, 120 k-points, spin-polarised): from 2.2 min (bands at 188 k-points) to 9.1 min (bands at 320 k-points) on 16 vCPUs, summing to 33 min.", "BoltzTraP2, band interpolation and Boltzmann transport (22 atoms, 4 bands, 427 irreducible k-points): 2 s on 4 vCPUs (AMD EPYC).", "Together these used 8.7 vCPU-hours."]}}